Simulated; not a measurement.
{"formula": "Ba3Pd4P4", "space_group": "Pmmm", "property": "electric field gradients and quadrupole couplings", "method": {"name": "r²SCAN", "program": "dft", "known_error": "In our tests on 74 crystals, 83 quadrupole couplings of various elements lay typically 10% from the measured ones, and within 25% four times in five, though small ones can be far off."}, "notes": ["The gradients are for atoms at rest. Vzz is the tensor's principal value of largest size. A coupling is the size of eQVzz/h, for the isotope's tabulated quadrupole moment Q (Stone, IAEA, INDC(NDS)-0833, 2021). A site's number counts its element's sites in the structure's order."], "caution": "Some of these results are doubtful; see the notes after them.", "structure": {"cell": {"a": 4.261, "b": 4.514, "c": 12.392}, "sites": [["Ba", "1a", 0, 0, 0], ["Ba", "2s", 0.5, 0, 0.2948], ["Pd", "1c", 0, 0, 0.5], ["Pd", "1h", 0.5, 0.5, 0.5], ["Pd", "2r", 0, 0.5, 0.1921], ["P", "2r", 0, 0.5, 0.3934], ["P", "2t", 0.5, 0.5, 0.0931]], "relaxed_in": "r²SCAN", "starting_structure": "a calculated one from the Open Quantum Materials Database"}, "values": {"sites": {"Ba1": {"Vzz_1e21_V_per_m2": -7.0, "asymmetry": 0.29, "Vzz_axis": "along b", "isotope": "137Ba", "quadrupole_coupling_size_MHz": 40.0, "highest_NQR_line_MHz": 20.3}, "Ba2": {"Vzz_1e21_V_per_m2": 6.23, "asymmetry": 0.31, "Vzz_axis": "along a", "isotope": "137Ba", "quadrupole_coupling_size_MHz": 35.6, "highest_NQR_line_MHz": 18.1}, "Pd1": {"Vzz_1e21_V_per_m2": null}, "Pd2": {"Vzz_1e21_V_per_m2": null}, "Pd3": {"Vzz_1e21_V_per_m2": null}, "P1": {"Vzz_1e21_V_per_m2": 3.81, "asymmetry": 0.44}, "P2": {"Vzz_1e21_V_per_m2": 8.83, "asymmetry": 0.75}}}, "ground_state": {"method": "r²SCAN", "program": "dft", "energy_above_hull_meV_per_atom": 28, "magnetic_order": "none"}, "notes_on_the_results": {"notes": ["In 10²¹ V/m², Vzz comes out as +6.94 (asymmetry 0.04) at Pd1, +5.04 (asymmetry 0.56) at Pd2 and +15.4 (asymmetry 0.03) at Pd3. That isn't given as a value, since it's what is left of large parts that cancel, on which our codes have disagreed.", "At P1 and P2, a coarser mesh of k-points may change the gradient by up to a quarter, or by 0.04 × 10²¹ V/m² where it is small."]}, "run_times": {"this_property": ["r²SCAN single point with electric field gradients (11 atoms, 792 k-points): 18 s on 16 vCPUs (AMD EPYC).", "r²SCAN single point with electric field gradients (11 atoms, 378 k-points): 28 s on 4 vCPUs (AMD EPYC).", "Together these used 6.7 vCPU-minutes."]}}